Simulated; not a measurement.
{"kind": "the pinning of a ferroelectric domain wall by a point defect", "material": "Hf₀.₅Zr₀.₅O₂ (ordered, in planes that alternate along c)", "phase": "the polar orthorhombic phase (Pca2₁), with its long axis a, its polar and spacer layers of oxygen stacked along b, and its polar axis c. Its non-polar parent is taken as the cubic fluorite", "condition": "on its own relaxed lattice", "wall": "180° wall on (100), with the tetragonal pattern reversed and the polar layers in register", "domains": "B is A under the operation (a,b,−c) about a cation's site of the cubic fluorite. The tetragonal pattern is the oxygen columns' alternating shift along a.", "route": "As the wall moves, the threefold oxygens pass through the cations' plane, into the next tetrahedron along c.", "defect": "N in place of O, with a charge of −1", "site": "at (0.25, 0.75, 0.25) of the non-polar parent's cell. The oxygen's site has 3 cation neighbours in A and 3 in B", "method": "Plane-wave PAW DFT at 0 K, with no applied field and no zero-point energy, in our DFT code, whose builds are named with the runs below. The main method is r²SCAN+rVV10, on whose forces the structures were relaxed. The periodic cell has 192 sites and two walls, and is 42 Å long. Its vectors are held at the clean cell's, midway through a step. The defect repeats every 7.1 Å along the wall, one to 51 Å², and every energy is for that area. A uniform background balances its charge, with no correction. Its images make a charged sheet, whose field can attract a wall that is more polarisable than a domain. One wall was put at 6 places, 2.6 Å apart. At each, the defect began on its own site, wherever the switching had carried that, and its diffusion wasn't searched. Deep in a domain the defect lies 10.4 Å or more from either wall. Each time DFT relaxed it, the learned potential PET-MAD then relaxed 11 shaken copies, and DFT tried the lowest other forms that it found, and those from the wall's other places, if any. PET-MAD also relaxed up to 12 starts each time with one nearby oxygen moved by about 1 Å. DFT tried up to three low forms from those, and any like forms from the other places, short of a hop, which lowered 1 of the 8 structures, by up to 0.01 eV. The cell's second wall has a slightly higher form than the first, and fell out of it in 1 of the relaxations. Each time it was put back and the cell relaxed again, so that its fall wouldn't count as the defect's. Switching carries the defect along, and a wall that leaves it behind wasn't calculated. A wall's stated distance leaves out any slide or lean of under a fifth of a step. At its lowest place, the host's moves and any empty site count from a clean cell whose wall lies only about there, which can shift them by 0.1 Å or more. A climbing elastic band joins each place to the next. It began on the clean wall's path, and on another too where PET-MAD found a lower one from other orders of the moving rows. The values in r²SCAN, PBEsol, LDA and HSE06 are single points on the main method's structures, stretched to each one's own lattice, which tend to agree better than separate relaxations would. Our DFT code's energies are on a shifted 2×2×1 k-mesh, at a cutoff of 540 eV (510 in HSE06). Its search for lower electronic states was on for each of those points, which were closed shells, without spin.", "numerical_checks": "For 55 cases in AlN, GaN and ZnO, a cell of 1.5 or 2 times the area, with longer columns, changed 54 bindings by 0.012 eV on average (7% of their mean size, and 0.15 eV at most, though some under 0.04 eV rose by half or more), and one by 0.22 eV, or 46% (GaN's N vacancy with a charge of +3, which took another form in the wider cell). But the barrier through the defect, less the clean wall's, fell in 46 of the 47 that have one, on average by about 100% of its mean size, and in nine enough to change its sign. For three defects in PbTiO₃, at 2.25 times the area, those two changes were 27% and 87%. For six at HfO₂'s Pbca wall, at twice the area, they were 7% and 104%, and for a charged vacancy the second changed sign. At another of HfO₂'s (010) walls three bindings fell by 8 to 38%, most for a charged vacancy that had held the wall partway through a step. So barriers, and such bindings, hold only for the cell that is named. Other walls of fluorites, and the niobates, hadn't been compared so. In 16 cases VASP's bindings on the same structures differed by 4% on average. Three times as many shaken copies changed none of 15 defects in AlN, HfO₂ and PbTiO₃ by over 1 meV, but shakes can miss a lower form altogether. Only fluorites can have had such starts, and the method says if they did. ", "series": ["The 180° wall on (100), with the tetragonal pattern reversed and the polar layers in register, moving so that the threefold oxygens pass through the cations' plane, into the next tetrahedron along c, in Hf₀.₅Zr₀.₅O₂ (ordered, in planes that alternate along c), on its own relaxed lattice, with a defect at (0.25, 0.75, 0.25) of the non-polar parent's cell, in a supercell of 192 sites, changing the defect", "The 180° wall on (100), with the tetragonal pattern reversed and the polar layers in register, moving so that the threefold oxygens pass through the cations' plane, into the next tetrahedron along c, with N in place of O, with a charge of −1, at (0.25, 0.75, 0.25) of the non-polar parent's cell, in a supercell of 192 sites, changing the crystal"], "lab_check": "No measured wall energy, barrier or binding energy was found for HfO₂ or ZrO₂, so these values are unchecked. Of the first twelve 180° walls calculated in Hf₀.₅Zr₀.₅O₂, the main method's lowest is the one that is locally Pbca, which is the one that has been imaged (PMC8814215). That is a weak test, since earlier calculations agree. A preprint's line scans find more La at two of HfO₂'s walls than in the domains (arXiv:2603.15041), and our mark, set beforehand, was that La paired with a vacancy binds by over 0.05 eV at more than half of the walls. It does so at four of the six that were calculated, one of them by only 0.07 eV, and the other two give no binding, since the vacancy hops. That too is weak, as it tests only a sign, and our rule for telling a hop was settled after those runs.", "frame": "The wall lies in the xy plane, with the domain A above it and B below, and a step moves it upwards, so that B grows. From the non-polar parent, A's cations are shifted against its anions towards +x, and B's towards −x, and at a 90° wall both towards +z as well. A row is a line of atoms along x.", "meanings": "The binding energy is how far the lowest of the wall's places lies below the defect deep in the domain that it prefers. It's about zero or negative for a defect that repels the wall. It's counted from the named site, and another may be far lower even in a domain. The highest climb is the largest rise from any place to a later one as the wall passes, where steps beyond those calculated are taken to have the clean barrier.", "binding_energy_eV": {"r²SCAN+rVV10": 0.041, "r²SCAN": 0.028, "PBEsol": 0.044, "LDA": 0.06, "HSE06": 0.031}, "energy_deep_in_B_less_that_deep_in_A_eV": {"r²SCAN+rVV10": 0.003, "r²SCAN": 0.003, "PBEsol": 0.004, "LDA": 0.003, "HSE06": 0.006}, "clean_wall's_barrier_eV": {"r²SCAN+rVV10": 0.112, "r²SCAN": 0.105, "PBEsol": 0.116, "LDA": 0.138, "HSE06": 0.106}, "highest_climb_to_pass_the_defect_upwards_and_downwards_eV": {"r²SCAN+rVV10": [0.226, 0.267], "r²SCAN": [0.235, 0.264], "PBEsol": [0.217, 0.26], "LDA": [0.225, 0.284], "HSE06": [0.239, 0.27]}, "agreement": "The methods agree on the sign of the defect's binding energy to the wall, and span 53% of the largest value. The methods agree on the sign of the highest climb to pass the defect, in the harder direction, less the clean wall's barrier, and span 12% of the largest value.", "as_the_wall_passes": {"states": ["defect deep in A", "wall 5.2 Å below the defect", "top of band 1", "wall 2.6 Å below the defect", "top of band 2", "wall 1.4 Å above the defect", "top of band 3", "wall 2.7 Å above the defect", "top of band 4", "wall 5.3 Å above the defect", "top of band 5", "wall 7.9 Å above the defect", "defect deep in B"], "energies_eV": {"r²SCAN+rVV10": [0.0, 0.011, 0.111, 0.016, 0.226, 0.158, 0.162, -0.041, 0.065, -0.011, 0.097, -0.002, 0.003], "r²SCAN": [0.0, 0.012, 0.101, 0.017, 0.235, 0.161, 0.168, -0.028, 0.064, -0.005, 0.093, 0.0, 0.003], "PBEsol": [0.0, 0.012, 0.107, 0.015, 0.217, 0.14, 0.151, -0.044, 0.064, -0.01, 0.101, -0.002, 0.004], "LDA": [0.0, 0.012, 0.127, 0.013, 0.225, 0.145, 0.157, -0.06, 0.073, -0.016, 0.12, -0.005, 0.003], "HSE06": [0.0, 0.014, 0.099, 0.02, 0.239, 0.151, 0.161, -0.031, 0.065, -0.005, 0.092, 0.001, 0.006]}}, "in_r²SCAN+rVV10": {"clean_wall_energy_mJ_per_m2": 250, "single_domain": {"lattice_Å": {"a": 5.251, "b": 5.039, "c": 5.063}, "change_of_polarisation_as_the_wall_passes_by_Berry_phases_µC_per_cm2": 134.4}, "deep_in_A": {"N in place of O": {"distances_to_the_nearest_counter_ions_Å": [2.01, 2.06, 2.08, 3.2], "Bader_charge": -1.69}, "furthest_move_of_a_host_atom": "Zr, by 0.09 Å"}, "deep_in_B": {"N in place of O": {"distances_to_the_nearest_counter_ions_Å": [2.01, 2.06, 2.07, 3.2], "Bader_charge": -1.69}, "furthest_move_of_a_host_atom": "Zr, by 0.10 Å"}, "at_the_lowest_of_the_wall's_places": {"N in place of O": {"distances_to_the_nearest_counter_ions_Å": [2.01, 2.08, 2.14, 3.23], "Bader_charge": -1.7}, "furthest_move_of_a_host_atom": "O, by 0.09 Å"}}, "from_the_last_filled_level_to_the_first_empty_one_on_the_k-mesh_deep_in_A_deep_in_B_and_at_the_lowest_place_eV": {"about": "The charged sheet bends the bands across this cell, which can narrow these by 1 eV or more, and in a squat cell its images can widen them. So they're neither the crystal's gap nor a lone defect's level.", "r²SCAN+rVV10": [2.96, 2.96, 2.97], "HSE06": [3.79, 3.79, 3.8], "with_the_walls_and_no_defect": {"r²SCAN+rVV10": 4.36, "HSE06": 5.48}}, "structure_in_r²SCAN+rVV10": {"about": "The atoms within 3.9 Å of the defect at the lowest of the wall's places, in Å from it.", "atoms": ["N 0.000 0.000 0.000", "Hf 0.619 1.762 0.734", "Hf 0.570 -0.909 -1.780", "Zr -1.917 -0.873 0.405", "O -0.697 -2.347 -0.803", "O -2.427 0.955 1.144", "O -0.085 0.779 -2.750", "O 2.499 -0.008 -1.417", "O -0.788 -2.028 1.910", "O 0.771 0.943 2.667", "O -0.700 2.777 -0.797", "O -2.633 0.017 -1.407", "O 1.825 -2.346 -0.674", "O 1.728 -1.690 1.912", "O 2.746 0.945 1.130", "Zr 3.074 -0.915 0.413", "O 1.827 2.705 -0.689", "Hf 0.583 -3.251 0.752", "Zr -1.946 1.767 -2.178", "Hf 0.377 -0.904 3.337", "O -0.797 3.005 1.890"]}, "run_times": ["r²SCAN+rVV10 relaxation of the unit cell in our DFT code, with starts or steps proposed by the learned potential PET-MAD, and its Berry phases (12 atoms): 55 s on 8 vCPUs (AMD EPYC).", "r²SCAN+rVV10 relaxations and elastic bands of a clean wall in our DFT code, with starts or steps proposed by the learned potential PET-MAD and a rough term for long-range fields (96 atoms): 1,049 s on 16 vCPUs (AMD EPYC).", "r²SCAN+rVV10 single points in our DFT code, with a search for lower electronic states, 3 runs (96 to 192 atoms): 514 to 2,701 s each on 16 vCPUs (AMD EPYC, Intel Xeon).", "r²SCAN+rVV10 relaxations and elastic bands of the clean wall in the defect's cell, in our DFT code, with starts or steps proposed by the learned potential PET-MAD (192 atoms): 2,527 s on 32 vCPUs (AMD EPYC).", "r²SCAN+rVV10 relaxations of the defect with the wall at one place, in our DFT code, with starts or steps proposed by the learned potential PET-MAD, 9 runs (192 atoms): 112 to 2,083 s each on 16 vCPUs (AMD EPYC, Intel Xeon).", "r²SCAN+rVV10 relaxations in our DFT code, where the defect's forms at the wall's places differed, from each other's, 2 runs: 5 to 9 s each on 16 vCPUs (AMD EPYC, Intel Xeon).", "a search by the learned potential PET-MAD for forms of the defect with one anion moved far, and r²SCAN+rVV10 relaxations in our DFT code of any low ones, 8 runs (192 atoms): 118 to 395 s each on 16 vCPUs (AMD EPYC, AMD EPYC 9755, AMD EPYC 9R45, Intel Xeon, Intel Xeon Platinum 8488C).", "r²SCAN+rVV10 elastic bands of one step of the wall, in our DFT code, with starts or steps proposed by the learned potential PET-MAD, 5 runs (192 atoms): 862 to 2,056 s each on 16 vCPUs (AMD EPYC, Intel Xeon).", "r²SCAN relaxation of the unit cell in our DFT code, with starts or steps proposed by the learned potential PET-MAD, and its Berry phases (12 atoms): 61 s on 8 vCPUs (AMD EPYC).", "r²SCAN single points in our DFT code, with a search for lower electronic states, 2 runs (192 atoms): 1,567 to 2,696 s each on 16 vCPUs (AMD EPYC).", "PBEsol relaxation of the unit cell in our DFT code, with starts or steps proposed by the learned potential PET-MAD, and its Berry phases (12 atoms): 62 s on 8 vCPUs (AMD EPYC).", "PBEsol single points in our DFT code, with a search for lower electronic states, 2 runs (192 atoms): 370 to 524 s each on 16 vCPUs (AMD EPYC, Intel Xeon).", "LDA relaxation of the unit cell in our DFT code, with starts or steps proposed by the learned potential PET-MAD, and its Berry phases (12 atoms): 55 s on 8 vCPUs (AMD EPYC).", "LDA single points in our DFT code, with a search for lower electronic states, 2 runs (192 atoms): 613 to 655 s each on 16 vCPUs (AMD EPYC, Intel Xeon).", "HSE06 relaxation of the unit cell in our DFT code, with starts or steps proposed by the learned potential PET-MAD (12 atoms): 60 s on 8 vCPUs (AMD EPYC).", "HSE06 single points in our DFT code, with a search for lower electronic states (192 atoms): 3,895 s on 32 vCPUs (AMD EPYC).", "HSE06 single points in our DFT code, with a search for lower electronic states (192 atoms): 311 s on one H100."]}